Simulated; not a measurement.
{"formula": "Fe2TiO4", "space_group": "Imma", "property": "the elastic constants, and the bulk, shear and Young's moduli", "method": {"name": "small strains, starting from the crystal as relaxed in revPBE", "program": "our DFT code", "run_in": "revPBE", "as_run": ["Our DFT code strained the relaxed crystal, in revPBE."], "in_general": "The cell is strained slightly along each independent direction, its atoms are relaxed, and the elastic constants are read from the stresses, in the ground state's own method and magnetic order. The moduli are Hill's means for a dense polycrystal at 0 K. They say how a perfect crystal gives at first, and nothing of when it yields or breaks. Our DFT code, VASP or ABINIT gives the forces and stresses, and our own scripts fit the constants to them. Outside our DFT code they also relax the atoms, and they correct VASP's stress for its cutoff.", "caveats": ["The ground state's runs didn't search the filling of the open d or f shell, so a state of lower energy, perhaps with a gap, may have been missed.", "The real crystal is a cubic inverse spinel, with Ti and Fe mixed on the octahedral sites. This is an ordered model of it, in Imma, whose a and b axes lie at 45° to the cube's."]}, "notes": ["Our DFT code strained the relaxed crystal, in revPBE."], "caution": "Some of these results are doubtful; see the notes after them.", "structure": {"cell": {"a": 5.919, "b": 6.055, "c": 8.664}, "sites": [["Fe", "4c", 0.25, 0.25, 0.25], ["Fe", "4e", 0, 0.25, 0.6358], ["Ti", "4a", 0, 0, 0], ["O", "8h", 0, 0.008, 0.2319], ["O", "8i", 0.2319, 0.25, 0.003]], "relaxed_in": "revPBE", "starting_structure": "a guess, made by putting its elements into the structure of NiFe2O4 from the Materials Project"}, "values": {"bulk_modulus_in_GPa": null, "shear_modulus_in_GPa": null, "Young's_modulus_in_GPa": null}, "notes_on_the_results": {"notes": ["Stiffness: no reliable result. A strained cell lies 0.6 meV per atom lower than it would if its stress were linear in the strain, so the stresses give no reliable elastic constants. That can happen where a strain lets an open shell's orbitals or spins settle into another state, or where the crystal is near an instability.", "A linear fit to the stresses all the same gives, in GPa, C₁₁ = 191, C₁₂ = 106, C₁₃ = 118, C₂₂ = 263, C₂₃ = 125, C₃₃ = 198, C₄₄ = 36.2, C₅₅ = 45.8, C₆₆ = 23.9 (atoms relaxed under strains of about 2%, x along a and y in the plane of a and b). Hill's mean of those gives a bulk modulus of 148 GPa and a shear modulus of 39.4 GPa. These numbers may be far off, and don't count as results."]}, "run_times": {"this_calculation": ["Our DFT code, revPBE relaxation in a fixed cell for the elastic constants, 7 runs (14 atoms, 12×12×12 k-mesh, spin-polarised): from 2.9 min (3 steps) to 16 min (5 steps) on 16 vCPUs, summing to 62 min."]}}